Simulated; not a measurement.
{"formula": "NaHgAuS2", "space_group": "Pccm", "property": "spin–orbit splittings at the band edges", "method": {"name": "r²SCAN with spin–orbit coupling", "program": "dft", "known_error": "In our tests on 11 semiconductors with no atom heavier than tellurium, r²SCAN's split-off energies were typically 5% under the measured ones (in Carrier and Wei, arXiv:cond-mat/0403409), while its gaps are usually too narrow, and its spin splittings have had only one test against measurement (Sakano et al., arXiv:1205.3005)."}, "notes": ["The bands, and so the gap, were made self-consistent with spin–orbit coupling, with no atom moved.", "The crystal has an inversion, which with time reversal keeps every level twofold, so no band's spins are split.", "Coordinates of k are in the reciprocal axes of the conventional cell.", "The remaining notes are on the crystal's structure and ground state.", "The gap in r²SCAN+rVV10 is typically 20 to 30% too narrow, by our tests."], "structure": {"cell": {"a": 5.167, "b": 6.275, "c": 7.188}, "sites": [["Na", "2e", 0, 0, 0.25], ["Hg", "2h", 0.5, 0.5, 0.25], ["Au", "2d", 0.5, 0, 0], ["S", "4q", 0.2321, 0.2944, 0]], "relaxed_in": "r²SCAN+rVV10", "starting_structure": "a calculated one from the Alexandria database"}, "values": {"r²SCAN_gap_without_the_coupling_eV": 1.92, "r²SCAN_gap_with_the_coupling_eV": 1.85, "valence_top_at": "zone-boundary point k = (0.5, 0.5, 0)", "conduction_bottom_at": "Γ", "valence_spin_splitting_meV": 0, "valence_spin_splitting_coefficient_α_eV_Å": 0, "conduction_spin_splitting_meV": 0, "conduction_spin_splitting_coefficient_α_eV_Å": 0}, "ground_state": {"method": "r²SCAN+rVV10", "program": "dft", "energy_above_hull_meV_per_atom": 51, "magnetic_order": "none"}, "notes_on_the_results": {"notes": ["Without the coupling, neither edge is a threefold level that lies clear of the other bands, so no split-off energy is given."]}, "run_times": {"this_property": ["r²SCAN single point, 2 runs (10 atoms): 12 s (48 k-points) and 22 s (160 k-points) on 4 vCPUs (Intel Xeon).", "r²SCAN single point with band energies, 3 runs (10 atoms, 48 k-points): from 12 s (bands at 17 k-points) to 20 s (bands at 32 k-points) on 4 vCPUs (Intel Xeon), summing to 50 s.", "r²SCAN+SOC single point with band energies (10 atoms, 48 k-points, with a search for the band edges over many further k-points): 21 s on 16 vCPUs (Intel Xeon).", "Together these used 11 vCPU-minutes."]}}